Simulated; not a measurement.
{"formula": "LiV3O8", "space_group": "P2_1/m", "property": "the optical frequencies, with the atoms that move in each", "method": {"name": "lattice dynamics at Γ, starting from the crystal as relaxed in revPBE+D3", "program": "our DFT code", "run_in": "revPBE+D3", "as_run": ["Our DFT code calculated the vibrations at Γ by perturbation theory in revPBE+D3, for the relaxed crystal."], "in_general": "The harmonic frequencies at the zone centre of the primitive cell are calculated in the ground state's own method and magnetic order, for a metal or an insulator. They leave out the longitudinal shift, anharmonicity and the rest of the zone, so they can't show that a crystal is stable. Against 15 or more crystals' measurements, r²SCAN's and HSE06's highest frequency was typically 2 or 3% off, more if soft. Our DFT code gives the force constants, or VASP the forces on displaced atoms, from which our own scripts take them. The scripts impose the crystal's symmetry and the acoustic sum rule, and find the modes."}, "notes": ["Our DFT code calculated the vibrations at Γ by perturbation theory in revPBE+D3, for the relaxed crystal."], "values": {"lowest_optical_vibration_at_Γ_in_cm⁻¹": 32, "highest_vibration_at_Γ_without_the_longitudinal_shift_in_cm⁻¹": 1036}, "structure": {"cell": {"a": 6.624, "b": 3.555, "c": 11.771, "beta": 104.46}, "sites": [["Li", "2e", 0.1837, 0.25, 0.1789], ["V", "2e", 0.6998, 0.25, 0.0382], ["V", "2e", 0.7286, 0.25, 0.3067], ["V", "2e", 0.8624, 0.25, 0.5801], ["O", "2e", 0.0569, 0.25, 0.4293], ["O", "2e", 0.1804, 0.25, 0.6765], ["O", "2e", 0.3915, 0.25, 0.9577], ["O", "2e", 0.5008, 0.25, 0.2178], ["O", "2e", 0.6605, 0.25, 0.4492], ["O", "2e", 0.7527, 0.25, 0.6876], ["O", "2e", 0.828, 0.25, 0.9374], ["O", "2e", 0.8794, 0.25, 0.1732]], "relaxed_in": "revPBE+D3", "starting_structure": "a calculated one from the Materials Project"}, "notes_on_the_results": {"notes": ["Optical vibrations at Γ in cm⁻¹, each with the element that has the largest share of its kinetic energy: 32 (84% Li), 33 (80% Li), 66 (66% V), 76 (56% O), 83 (65% V), 84 (51% V), 98 (70% V), 113 (63% V), 136 (76% V), 146 (49% V), 152 (53% V), 173 (70% V), 186 (64% Li), 187 (36% V), 192 (41% Li), 207 (85% O), 207 (56% O), 208 (49% V), 217 (54% O), 229 (71% O), 237 (84% O), 238 (83% O), 241 (94% O), 245 (71% O), 252 (66% O), 257 (83% O), 264 (66% O), 265 (82% O), 269 (89% O), 274 (75% O), 280 (87% O), 284 (85% O), 296 (80% O), 306 (92% O), 307 (71% O), 308 (91% O), 309 (90% O), 314 (76% O), 331 (65% O), 372 (78% O), 373 (74% O), 393 (55% Li), 409 (57% Li), 440 (70% O), 448 (94% O), 456 (76% O), 463 (88% O), 464 (88% O), 490 (95% O), 490 (85% O), 501 (84% O), 513 (84% O), 524 (99% O), 550 (76% O), 574 (69% O), 609 (98% O), 612 (66% O), 644 (98% O), 695 (87% O), 709 (81% O), 720 (97% O), 792 (75% O), 806 (82% O), 953 (75% O), 970 (76% O), 984 (75% O), 985 (75% O), 1023 (74% O), 1036 (74% O). In a polar crystal these are the transverse frequencies.", "Each element's frequency in cm⁻¹, if one of its atoms moved in every primitive cell, all in step, with the other atoms held, as a root mean square over sites and directions: Li 268, V 403 and O 500. That leaves out the forces between an atom and its own copies, the nearest 3.6 Å away, so an atom that moved alone could be far faster. The root mean square of all the frequencies at Γ, with the three acoustic ones as zero, is 461 cm⁻¹."]}, "run_times": {"this_calculation": ["Our DFT code, revPBE+D3 DFPT Γ-point phonons with their ground state (24 atoms, 60 k-points): 65 s on 16 vCPUs (Intel Xeon)."]}}